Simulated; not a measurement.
{"formula": "NdIr2Ge2", "space_group": "P4/nmm", "property": "optical response and colour of a metal", "method": {"name": "r²SCAN", "program": "our DFT code", "known_error": "In our tests on 21 metals, its reflectance near 633 nm missed the measured one by 4 percentage points in the median, but by 19 to 28 in copper, TiN and AuAl₂, and in an earlier test by 38 in VN."}, "notes": ["The spectrum is that of independent particles, without local fields or spin–orbit coupling. The free electrons' damping isn't calculated, but taken as 0.1 eV. The transitions between bands are smeared by 0.1 eV, and their lifetimes, which would smooth peaks and dips, are left out.", "A reflectance is a flat surface's at normal incidence, and the colour is that of its mirror reflection in daylight. They and ε are means over polarisations. The film is free-standing and has that mean ε, and the sunlight is AM1.5G. The sphere is far smaller than the wavelength, and a value for a range is a mean over photon energy.", "The 4f electrons of Nd are held in the core, so every transition from or to them is missing.", "The lowest plasmon is taken as the first energy at which ε₁ rises through zero with an ε₂ under 2, or under 5 if that zero is sharp. The strongest peak of energy loss can lie far higher. Over 8 eV ε₁ often grazes zero, so the plasmon can be many eV wide, and another zero could have counted. Its energy hasn't been tested against measurement.", "The remaining notes are on the crystal's structure and ground state.", "Nd is calculated as trivalent, with its 4f electrons held in the core, so their moment and levels are left out. Its PAW file is pslibrary's, regenerated with an added f projector that was set by agreement with VASP.", "The ground state's values with spin–orbit coupling are our DFT code's without it, plus the changes that VASP finds in r²SCAN, since our DFT code can't add it with our PAW files that hold 4f electrons in the core."], "structure": {"origin_choice": 2, "cell": {"a": 4.262, "c": 10.059}, "sites": [["Nd", "2c", 0.25, 0.25, 0.255], ["Ir", "2a", 0.75, 0.25, 0], ["Ir", "2c", 0.25, 0.25, 0.6263], ["Ge", "2b", 0.75, 0.25, 0.5], ["Ge", "2c", 0.25, 0.25, 0.8689]], "relaxed_in": "r²SCAN", "starting_structure": "a calculated one from the Materials Project"}, "values": {"unscreened_plasma_energy_of_free_electrons_eV": 3.96, "least_unscreened_plasma_energy_over_polarisations_eV": 2.11, "polarisation_of_plasmon_and_onset": "across c", "lowest_plasmon_eV": 18.29, "interband_onset_eV": null, "reflectance_percent": {"450 nm": 42, "550 nm": 50, "633 nm": 52, "650 nm": 52}, "permittivity_at_633_nm": {"ε1": 0.64, "ε2": 17}, "interband_ε2": {"0.5 eV": 40, "0.75 eV": 30, "1 eV": 40, "1.25 eV": 26, "1.5 eV": 25, "2 eV": 17, "3 eV": 11, "5 eV": 8.8}, "colour_CIELAB": {"L*": 76, "a*": -2, "b*": 8, "C*": 8}, "sunlight_absorbed_by_an_opaque_piece_percent": 45, "daylight_through_a_10_nm_film_percent": 28, "width_of_hyperbolic_range_eV": 0.0, "absorption_of_a_small_sphere_in_water_um2_per_um3": {"400 to 700 nm": 18, "700 to 1350 nm": 5.5}, "mean_interband_ε2_from_800_to_2500_nm": 32}, "ground_state": {"method": "r²SCAN", "program": "our DFT code", "energy_above_hull_meV_per_atom": 0, "magnetic_order_without_4f_moments": "none"}, "notes_on_the_results": {"notes": ["The free electrons' plasma energy is 3.96 eV (4.6 across c and 2.1 along c). The plasmon is given for light polarised across c, where the crystal conducts best. That polarisation's ε₁ first rises through zero at 1.30 eV, but with an ε₂ of 19 that is too damped to count as a plasmon. The lowest zero that is sharp, or has little loss, is the plasmon at 18.29 eV.", "Up to 8 eV, the mean ε₂ of the transitions between bands has local peaks of 42 at 1.0 eV and 11 at 4.2 eV. For light polarised across c, the ε₂ of the transitions between bands is already over 1 at 0.3 eV, the lowest energy that is looked at, so no onset is given. A clear window, in which it stays under 1 just above the plasmon, is looked for only where the plasmon lies under 5 eV.", "At 633 nm, by axis, ε is 3.4 + 18i across c and −4.8 + 15i along c. Depending on the polarisation, it reflects 49% across c and 56% along c, a contrast of 7 points.", "Between 0.5 and 5 eV, a small sphere of it in water absorbs with its most prominent peak at 3.48 eV, where its cross-section for each volume is 33 μm² per μm³ and ε is 0.92 + 8.2i for the polarisation that absorbs most. By 5 eV that cross-section has risen further, to 45. The sphere's plasmon needs ε₁ near −3.5 and a small ε₂.", "From 1.31 eV to 2.17 eV, ε₁ is negative for one polarisation and positive for another, and that is the widest of several such stretches. But to count as hyperbolic it has to be larger in size than ε₂ in both, and no such range is 0.05 eV wide. Within that stretch it comes nearest at 1.96 eV, where ε is 3.4 + 18i across c and −4.8 + 15i along c."]}, "run_times": {"this_property": ["Our DFT code, r²SCAN single point with independent-particle optics (10 atoms, 294 k-points, 84 empty bands): 23 min on 4 vCPUs (AMD EPYC)."]}}